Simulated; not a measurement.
{"formula": "CsCrSnSe4", "space_group": "Pm", "property": "magnetic ground state among collinear orders", "method": {"name": "r²SCAN+rVV10", "program": "dft", "known_error": "On insulators without a U in our tests, it told rightly whether a magnet has a net moment or is an antiferromagnet in 124 of 135, missed measured ordered moments by 0.4 μB on average, and gave an order to 9 of 22 that really have none. Its competing phases and elements may have used any of our builds. Put on one zero, their energies agreed within 0.13 meV per atom in nine of ten, but about one magnetic run in fifty ended in another state."}, "notes": ["The moments are spins alone, and a site's is that within a sphere whose radius is about 0.4 of its atom's shortest bond.", "A label such as Se1 counts that element's sites, in the structure's order.", "The values with spin–orbit coupling rest on a further run, with no atom moved and the spins started along c. All the others leave it out.", "Without a U, the gap in r²SCAN+rVV10 of a compound with moments on an open d shell can be several times too narrow."], "caution": "Some of these results are doubtful; see the notes after them.", "structure": {"cell": {"a": 6.485, "b": 3.845, "c": 8.824, "beta": 105.09}, "sites": [["Cs", "1a", 0, 0, 0], ["Cr", "1a", 0.1329, 0, 0.5044], ["Sn", "1b", 0.6348, 0.5, 0.5051], ["Se", "1a", 0.5135, 0, 0.6816], ["Se", "1a", 0.7506, 0, 0.3272], ["Se", "1b", 0.0431, 0.5, 0.6699], ["Se", "1b", 0.2276, 0.5, 0.3403]], "relaxed_in": "r²SCAN+rVV10", "starting_structure": "a calculated one, made by putting other elements into a structure from the Materials Project or the Crystallography Open Database and relaxing it with the learned potential PET-OMat"}, "values": {"magnetic_order": "antiferromagnetic", "kind_of_order_is_decided_in_this_method": true, "net_moment_μB_per_formula_unit": 0.0, "site_moments_μB": {"Cr": [2.91, -2.91], "Se1": [0.05, -0.05], "Se2": [0.05, -0.05], "Se3": [0.09, -0.09], "Se4": [0.09, -0.09]}, "with_spin_orbit": {"sizes_of_spin_moments_μB": {"Cr": 2.91}}, "without_it_on_the_same_k_points": {"sizes_of_spin_moments_μB": {"Cr": 2.91}}, "list_of_orders": [{"order": "the ground state's order (spins opposed in none of the Cr–Cr pairs at 3.84 Å, all at 6.49 Å and all at 8.82 Å)", "energy_meV_per_magnetic_atom": -23}, {"order": "spins opposed in none of the Cr–Cr pairs at 3.84 Å, all at 6.49 Å and none at 8.82 Å", "energy_meV_per_magnetic_atom": -23}, {"order": "spins opposed in none of the Cr–Cr pairs at 3.84 Å, none at 6.49 Å and all at 8.82 Å", "energy_meV_per_magnetic_atom": 0.0}, {"order": "parallel spins", "energy_meV_per_magnetic_atom": 0}, {"order": "spins opposed in all of the Cr–Cr pairs at 3.84 Å, all at 6.49 Å and all at 8.82 Å", "energy_meV_per_magnetic_atom": 16.5}]}, "ground_state": {"method": "r²SCAN+rVV10", "program": "dft", "energy_above_hull_meV_per_atom": 0}, "notes_on_the_results": {"notes": ["By their coarse meshes of k-points, the list's energies can be several meV off.", "Spins are parallel out to 3.85 Å, and opposed in all of the Cr–Cr pairs at 6.48 Å and in all at 7.54 Å. The spins form alternating (1 0 −1) layers, 5.8 Å apart.", "This is the lowest state found from nine collinear starts. The list's distances and energies, per Cr, are from rougher runs with fewer k-points, on the structure relaxed from parallel spins. With the two compared states relaxed and with the full k-points, this state lies 23 meV per Cr below parallel spins. The list leaves out further states, from +16.6 up."]}}